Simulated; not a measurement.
{"formula": "LuSBr", "space_group": "Pmmn", "property": "large polarons", "method": {"name": "r²SCAN+rVV10, by Fröhlich's model and Feynman's solution of it, from the band masses, the Born charges and the vibrations at Γ, with the response to a field in r²SCAN", "program": "dft", "known_error": "In our tests on six simple semiconductors and halides, the electrons' coupling lay within 20% of the value that follows from measurements in five (listed by Devreese, arXiv:cond-mat/0004497) and was half of it in CuCl (whose measured phonon we took from memory), and holes, edges of d or f bands and compounds of Pb, Bi or Po weren't tested."}, "notes": ["Spin–orbit coupling is left out. Where an edge is made of the levels of Br, other than s levels, it can change that carrier's mass severalfold, and the other values change with the mass.", "Masses are in electron masses, at the polar phonons' energy from each band edge, and α is the Fröhlich coupling. The model leaves out short-range forces, which can trap a carrier whatever its α.", "Here k is in the reciprocal vectors of the cell that is given.", "The remaining notes are on the crystal's structure and ground state.", "The gap in r²SCAN+rVV10 is typically 20 to 30% too narrow, by our tests."], "caution": "The crystal's structure or ground state is in some doubt; see the notes after the results.", "structure": {"origin_choice": 2, "cell": {"a": 3.928, "b": 5.26, "c": 7.991}, "sites": [["Lu", "2a", 0.25, 0.25, 0.1355], ["S", "2b", 0.25, 0.75, 0.0922], ["Br", "2b", 0.25, 0.75, 0.6246]], "relaxed_in": "r²SCAN+rVV10", "starting_structure": "a calculated one from the Materials Project"}, "values": {"electron_frohlich_coupling": 2.1, "electron_polaron_binding_meV": 63, "electron_polaron_mass_m_e": 0.96, "hole_frohlich_coupling": 2.11, "hole_polaron_binding_meV": 63, "hole_polaron_mass_m_e": 1.1, "mean_longitudinal_polar_phonon_meV": 29}, "ground_state": {"method": "r²SCAN+rVV10", "program": "dft", "energy_above_hull_meV_per_atom": 0, "magnetic_order": "none"}, "notes_on_the_results": {"notes": ["ε∞ is 4.44 and ε₀ is 9.57, and 1/ε∞ − 1/ε₀, as a mean over directions, is 0.116. The longitudinal polar modes that screen most lie between 17 and 42 meV.", "Electrons, at Γ: the conductivity mass is 0.60, and α uses ⟨√m⟩² = 0.66. Summed over the polar modes, α is 2.10, and with a mean phonon of 29 meV the length √(ħ/2mω) is 14.1 Å. The polaron is bound by 63.0 meV, and its mass is 0.96. With the band's anisotropy, the coupling adds to the polaron's mass, to first order, as α = 2.40 would in a round band. By direction and band, the masses run from about 0.33 to 1.3 or more, so one mass stands for them only roughly. Another valley at a point near k = (0.43, 0.04, 0), 0.11 eV further from the gap, is left out.", "Holes, at Γ: the conductivity mass is 0.64, and α uses ⟨√m⟩² = 0.70, over 2 bands. Summed over the polar modes, α is 2.11, and with a mean phonon of 29 meV the length √(ħ/2mω) is 13.8 Å. The polaron is bound by 62.7 meV, and its mass is 1.1. With the band's anisotropy, the coupling adds to the polaron's mass, to first order, as α = 2.75 would in a round band. The bands' mixing, which is left out, would make the polaron heavier. By direction and band, the masses run from about 0.24 to 4.2 or more, so one mass stands for them only roughly.", "Each band within 0.12 eV of an edge is calculated out to 0.4 Å⁻¹ from it, and interpolated smoothly between the calculated directions. The conductivity mass is from the carriers' mean squared speed in those bands, by Boltzmann's weights. Their kT is set to two fifths of the phonons' energy, so that a parabolic band's current would be carried at that energy.", "For the coupling and the range of masses, a band is taken as a parabola in each direction, which understates α and the polaron's mass where it flattens further out. Where it doesn't reach the phonons' energy, the parabola is fitted where it comes nearest to that, and is rough. In the coupling, a split-off band counts by its Boltzmann factor at 300 K, or is left out if it's over 0.04 eV away and flat in some direction. A polaron's mass is the conductivity mass times the factor that Feynman's whole solution gives for the ellipsoid that best fits its band.", "The remaining notes are on the crystal's structure and ground state.", "Learned potentials relaxed some other structures of this formula and put them higher, and DFT didn't calculate them, so one may still be lower."]}, "run_times": {"this_property": ["r²SCAN+rVV10 finite-difference Γ-point phonons with their ground state (6 atoms, 48 k-points): 16 s on 16 vCPUs (AMD EPYC).", "r²SCAN DFPT permittivity and Born charges with their ground state (6 atoms, 48 k-points, further k-points of its own for the field's response): 44 s on 4 vCPUs (AMD EPYC).", "r²SCAN+rVV10 single point with band energies, 5 runs (6 atoms, 48 k-points): from 5 s (bands at 15 k-points) to 11 s (bands at 56 k-points) on 4 vCPUs (AMD EPYC), summing to 37 s.", "Together these used 9.7 vCPU-minutes."]}}